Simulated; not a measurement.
{"material": "amorphous NdTaO₄ on GaN", "family": "amorphous insulators on GaN and silicon carbide", "design": {"channel": "GaN", "host": "Ta", "guest": "Nd", "share": 0.5, "nitrogen": 0}, "what": "one periodic stack of amorphous NdTaO₄ and GaN(0001), with two interfaces", "formula": "Ga120Nd17Ta17H18N120O77", "method": "Quenched from the melt with the learned potential PET-MAD, and partly relaxed in r²SCAN (our DFT code) with the channel's inner planes held. The barriers use this stack's line-up, HSE06 edges for the channel, and dielectric-dependent PBE0 edges for the vibrating glass. The channel is two mirrored halves, whose backs are capped with hydrogen and face each other across a gap.", "check_against_measurements": {"summary": "Barriers for holes were compared with 18 photoemission values from three groups, mostly of simple oxides on GaN. A change of insulator within one group's values was 0.63 eV off, against 1.03 eV for predicting no change, but among the metal oxides alone it was hardly better than predicting no change. Barriers for electrons failed the same check (1.6 eV off, no better than no change), and oxynitrides, the interface's own dipole and the other properties are unchecked.", "properties": {"barrier for holes": {"bar": "missed, with an error in a change of 0.63 eV, where 0.5 was allowed and predicting no change gives 1.03", "least_change_taken_as_resolved": "0.65 eV"}}, "failed": {"barrier for electrons": "an error in a change of 1.63 eV, against a bar of 0.50 and 1.60 for predicting no change"}}, "known_limit": "Against 12 measured cases on GaN and SiC, ten of this method's conduction edges were within about 0.8 eV, as often high as low. MgO's was about 3 eV too low, and that of an oxide of Al and Ti 1.5 eV too high. So a change in the barrier for electrons between insulators was no better than predicting none. Where our DFT code holds a lanthanide's 4f shell in the core, it uses pslibrary's PAW files with an added f projector. That projector was set by agreement with VASP, so a repeat in VASP isn't wholly independent.", "caveats": ["The learned potential treated Nd as La. DFT has Nd with its 4f shell in the core, so the edges leave out any 4f levels.", "By our own rule, a cell is partly crystallised if its cations' strongest Bragg peak is over half a perfect crystal's. Glassy ones have 0.15 to 0.4 of it, and some lie between.", "The hybrid's gaps of these glasses can miss those of real films by about 2 eV either way. Silica's is 9.9 eV against a measured 8.9 (Afanas'ev and Stesmans, 2000), and MgO's barriers on GaN are 2.3 eV for holes and 0.1 for electrons, against a measured 1.2 and 2.8 (Supardan and colleagues, 2019)."], "against_photoemission": "This very pair wasn't compared. In the check's Ta₂O₅ on GaN, the insulator's conduction edge over the channel's valence edge is 0.78 eV above one group's measured value, and the barrier for holes is 0.44 eV above one group's measured value. This design may miss by another amount.", "quench_ps": 13.8, "partly_crystallised": false, "strongest_bragg_peak_of_the_cations": 0.296, "barriers_ev": {"electrons": 1.725, "holes": 1.035}, "r2scan_gap_at_one_k_point_ev": 2.422, "largest_force_left_ev_angstrom": 0.913, "structure_from_learned_potential": {"lattice_angstrom": [[9.567, 5.524, 0.0], [-9.567, 5.524, 0.0], [0.0, 0.0, 46.572]], "sites_fractional": [["Ga", 0.9966, 0.5003, 0.6044], ["Ga", 0.1608, 0.8312, 0.6034], ["Ga", 0.9945, 0.9974, 0.6025], ["Ga", 0.1636, 0.3362, 0.6013], ["Ga", 0.3268, 0.6661, 0.6023], ["Ga", 0.3294, 0.1648, 0.594], ["Ga", 0.4958, 0.5045, 0.6021], ["Ga", 0.6614, 0.8362, 0.5998], ["Ga", 0.4963, 0.9993, 0.6048], ["Ga", 0.6614, 0.335, 0.6075], ["Ga", 0.828, 0.668, 0.6019], ["Ga", 0.8323, 0.1677, 0.6045], ["N", 0.1611, 0.6662, 0.5889], ["N", 0.3307, 0.9982, 0.5886], ["N", 0.162, 0.1662, 0.5884], ["N", 0.3296, 0.5001, 0.5884], ["N", 0.4926, 0.8331, 0.5885], ["N", 0.4967, 0.3357, 0.5898], ["N", 0.6621, 0.6675, 0.588], ["N", 0.8313, 0.0022, 0.5886], ["N", 0.6648, 0.1699, 0.5914], ["N", 0.8267, 0.4993, 0.5902], ["N", 0.995, 0.8332, 0.5889], ["N", 0.9959, 0.3332, 0.5891], ["Ga", 0.1654, 0.6659, 0.5471], ["Ga", 0.3334, 0.9971, 0.546], ["Ga", 0.1641, 0.1665, 0.5456], ["Ga", 0.3331, 0.5004, 0.5464], ["Ga", 0.4984, 0.8332, 0.5466], ["Ga", 0.5028, 0.3359, 0.5464], ["Ga", 0.6667, 0.667, 0.5462], ["Ga", 0.8333, 0.0011, 0.5466], ["Ga", 0.6668, 0.1676, 0.5483], ["Ga", 0.8326, 0.4995, 0.5477], ["Ga", 0.9994, 0.8331, 0.5468], ["Ga", 0.9984, 0.3334, 0.547], ["N", 0.0, 0.5, 0.5329], ["N", 0.1667, 0.8333, 0.5329], ["N", 0.0, 0.0, 0.5329], ["N", 0.1667, 0.3333, 0.5329], ["N", 0.3333, 0.6667, 0.5329], ["N", 0.3333, 0.1667, 0.5329], ["N", 0.5, 0.5, 0.5329], ["N", 0.6667, 0.8333, 0.5329], ["N", 0.5, 0.0, 0.5329], ["N", 0.6667, 0.3333, 0.5329], ["N", 0.8333, 0.6667, 0.5329], ["N", 0.8333, 0.1667, 0.5329], ["Ga", 0.0, 0.5, 0.4909], ["Ga", 0.1667, 0.8333, 0.4909], ["Ga", 0.0, 0.0, 0.4909], ["Ga", 0.1667, 0.3333, 0.4909], ["Ga", 0.3333, 0.6667, 0.4909], ["Ga", 0.3333, 0.1667, 0.4909], ["Ga", 0.5, 0.5, 0.4909], ["Ga", 0.6667, 0.8333, 0.4909], ["Ga", 0.5, 0.0, 0.4909], ["Ga", 0.6667, 0.3333, 0.4909], ["Ga", 0.8333, 0.6667, 0.4909], ["Ga", 0.8333, 0.1667, 0.4909], ["N", 0.1667, 0.6667, 0.4772], ["N", 0.3333, 1.0, 0.4772], ["N", 0.1667, 0.1667, 0.4772], ["N", 0.3333, 0.5, 0.4772], ["N", 0.5, 0.8333, 0.4772], ["N", 0.5, 0.3333, 0.4772], ["N", 0.6667, 0.6667, 0.4772], ["N", 0.8333, 1.0, 0.4772], ["N", 0.6667, 0.1667, 0.4772], ["N", 0.8333, 0.5, 0.4772], ["N", 0.0, 0.8333, 0.4772], ["N", 1.0, 0.3333, 0.4772], ["Ga", 0.1667, 0.6667, 0.4352], ["Ga", 0.3333, 1.0, 0.4352], ["Ga", 0.1667, 0.1667, 0.4352], ["Ga", 0.3333, 0.5, 0.4352], ["Ga", 0.5, 0.8333, 0.4352], ["Ga", 0.5, 0.3333, 0.4352], ["Ga", 0.6667, 0.6667, 0.4352], ["Ga", 0.8333, 1.0, 0.4352], ["Ga", 0.6667, 0.1667, 0.4352], ["Ga", 0.8333, 0.5, 0.4352], ["Ga", 0.0, 0.8333, 0.4352], ["Ga", 1.0, 0.3333, 0.4352], ["N", 0.0, 0.5, 0.4214], ["N", 0.1667, 0.8333, 0.4214], ["N", 0.0, 0.0, 0.4214], ["N", 0.1667, 0.3333, 0.4214], ["N", 0.3333, 0.6667, 0.4214], ["N", 0.3333, 0.1667, 0.4214], ["N", 0.5, 0.5, 0.4214], ["N", 0.6667, 0.8333, 0.4214], ["N", 0.5, 0.0, 0.4214], ["N", 0.6667, 0.3333, 0.4214], ["N", 0.8333, 0.6667, 0.4214], ["N", 0.8333, 0.1667, 0.4214], ["Ga", 0.0, 0.5, 0.3794], ["Ga", 0.1667, 0.8333, 0.3794], ["Ga", 0.0, 0.0, 0.3794], ["Ga", 0.1667, 0.3333, 0.3794], ["Ga", 0.3333, 0.6667, 0.3794], ["Ga", 0.3333, 0.1667, 0.3794], ["Ga", 0.5, 0.5, 0.3794], ["Ga", 0.6667, 0.8333, 0.3794], ["Ga", 0.5, 0.0, 0.3794], ["Ga", 0.6667, 0.3333, 0.3794], ["Ga", 0.8333, 0.6667, 0.3794], ["Ga", 0.8333, 0.1667, 0.3794], ["N", 0.1667, 0.6667, 0.3656], ["N", 0.3333, 1.0, 0.3656], ["N", 0.1667, 0.1667, 0.3656], ["N", 0.3333, 0.5, 0.3656], ["N", 0.5, 0.8333, 0.3656], ["N", 0.5, 0.3333, 0.3656], ["N", 0.6667, 0.6667, 0.3656], ["N", 0.8333, 1.0, 0.3656], ["N", 0.6667, 0.1667, 0.3656], ["N", 0.8333, 0.5, 0.3656], ["N", 0.0, 0.8333, 0.3656], ["N", 1.0, 0.3333, 0.3656], ["H", 0.3333, 1.0, 0.3437], ["H", 0.1667, 0.1667, 0.3437], ["H", 0.3333, 0.5, 0.3437], ["H", 0.5, 0.8333, 0.3437], ["H", 0.6667, 0.6667, 0.3437], ["H", 0.6667, 0.1667, 0.3437], ["H", 0.8333, 0.5, 0.3437], ["H", 0.0, 0.8333, 0.3437], ["H", 1.0, 0.3333, 0.3437], ["Ga", 0.0045, 0.5011, 0.0002], ["Ga", 0.1718, 0.8336, 0.0003], ["Ga", 0.0014, 0.9985, 0.0002], ["Ga", 0.1647, 0.3268, 0.9994], ["Ga", 0.3319, 0.6638, 0.0015], ["Ga", 0.3364, 0.1674, 0.9987], ["Ga", 0.5055, 0.5021, 0.9984], ["Ga", 0.6685, 0.8341, 0.0016], ["Ga", 0.5013, 0.999, 0.9987], ["Ga", 0.6727, 0.3336, 0.9999], ["Ga", 0.8451, 0.6656, 0.9997], ["Ga", 0.8315, 0.1629, 0.9992], ["N", 0.168, 0.6653, 0.0146], ["N", 0.3377, 0.0008, 0.0132], ["N", 0.1686, 0.1639, 0.0137], ["N", 0.3344, 0.4951, 0.0126], ["N", 0.4991, 0.8319, 0.0138], ["N", 0.5062, 0.337, 0.0125], ["N", 0.6739, 0.6669, 0.0124], ["N", 0.8353, 0.0009, 0.0142], ["N", 0.667, 0.1639, 0.0134], ["N", 0.8373, 0.4985, 0.0143], ["N", 0.0054, 0.835, 0.0138], ["N", 0.9988, 0.3305, 0.0129], ["Ga", 0.1665, 0.6664, 0.0561], ["Ga", 0.3342, 0.0004, 0.0553], ["Ga", 0.1672, 0.1662, 0.0555], ["Ga", 0.3335, 0.4986, 0.0553], ["Ga", 0.4997, 0.8338, 0.0558], ["Ga", 0.5009, 0.334, 0.055], ["Ga", 0.6677, 0.6661, 0.0552], ["Ga", 0.8341, 0.0008, 0.0559], ["Ga", 0.6667, 0.1661, 0.0555], ["Ga", 0.8338, 0.4998, 0.0559], ["Ga", 0.0008, 0.8338, 0.0557], ["Ga", 0.9997, 0.3329, 0.0553], ["N", 0.0, 0.5, 0.0695], ["N", 0.1667, 0.8333, 0.0695], ["N", 0.0, 0.0, 0.0695], ["N", 0.1667, 0.3333, 0.0695], ["N", 0.3333, 0.6667, 0.0695], ["N", 0.3333, 0.1667, 0.0695], ["N", 0.5, 0.5, 0.0695], ["N", 0.6667, 0.8333, 0.0695], ["N", 0.5, 0.0, 0.0695], ["N", 0.6667, 0.3333, 0.0695], ["N", 0.8333, 0.6667, 0.0695], ["N", 0.8333, 0.1667, 0.0695], ["Ga", 0.0, 0.5, 0.1115], ["Ga", 0.1667, 0.8333, 0.1115], ["Ga", 0.0, 0.0, 0.1115], ["Ga", 0.1667, 0.3333, 0.1115], ["Ga", 0.3333, 0.6667, 0.1115], ["Ga", 0.3333, 0.1667, 0.1115], ["Ga", 0.5, 0.5, 0.1115], ["Ga", 0.6667, 0.8333, 0.1115], ["Ga", 0.5, 0.0, 0.1115], ["Ga", 0.6667, 0.3333, 0.1115], ["Ga", 0.8333, 0.6667, 0.1115], ["Ga", 0.8333, 0.1667, 0.1115], ["N", 0.1667, 0.6667, 0.1253], ["N", 0.3333, 1.0, 0.1253], ["N", 0.1667, 0.1667, 0.1253], ["N", 0.3333, 0.5, 0.1253], ["N", 0.5, 0.8333, 0.1253], ["N", 0.5, 0.3333, 0.1253], ["N", 0.6667, 0.6667, 0.1253], ["N", 0.8333, 1.0, 0.1253], ["N", 0.6667, 0.1667, 0.1253], ["N", 0.8333, 0.5, 0.1253], ["N", 0.0, 0.8333, 0.1253], ["N", 1.0, 0.3333, 0.1253], ["Ga", 0.1667, 0.6667, 0.1673], ["Ga", 0.3333, 1.0, 0.1673], ["Ga", 0.1667, 0.1667, 0.1673], ["Ga", 0.3333, 0.5, 0.1673], ["Ga", 0.5, 0.8333, 0.1673], ["Ga", 0.5, 0.3333, 0.1673], ["Ga", 0.6667, 0.6667, 0.1673], ["Ga", 0.8333, 1.0, 0.1673], ["Ga", 0.6667, 0.1667, 0.1673], ["Ga", 0.8333, 0.5, 0.1673], ["Ga", 0.0, 0.8333, 0.1673], ["Ga", 1.0, 0.3333, 0.1673], ["N", 0.0, 0.5, 0.181], ["N", 0.1667, 0.8333, 0.181], ["N", 0.0, 0.0, 0.181], ["N", 0.1667, 0.3333, 0.181], ["N", 0.3333, 0.6667, 0.181], ["N", 0.3333, 0.1667, 0.181], ["N", 0.5, 0.5, 0.181], ["N", 0.6667, 0.8333, 0.181], ["N", 0.5, 0.0, 0.181], ["N", 0.6667, 0.3333, 0.181], ["N", 0.8333, 0.6667, 0.181], ["N", 0.8333, 0.1667, 0.181], ["Ga", 0.0, 0.5, 0.2231], ["Ga", 0.1667, 0.8333, 0.2231], ["Ga", 0.0, 0.0, 0.2231], ["Ga", 0.1667, 0.3333, 0.2231], ["Ga", 0.3333, 0.6667, 0.2231], ["Ga", 0.3333, 0.1667, 0.2231], ["Ga", 0.5, 0.5, 0.2231], ["Ga", 0.6667, 0.8333, 0.2231], ["Ga", 0.5, 0.0, 0.2231], ["Ga", 0.6667, 0.3333, 0.2231], ["Ga", 0.8333, 0.6667, 0.2231], ["Ga", 0.8333, 0.1667, 0.2231], ["N", 0.1667, 0.6667, 0.2368], ["N", 0.3333, 1.0, 0.2368], ["N", 0.1667, 0.1667, 0.2368], ["N", 0.3333, 0.5, 0.2368], ["N", 0.5, 0.8333, 0.2368], ["N", 0.5, 0.3333, 0.2368], ["N", 0.6667, 0.6667, 0.2368], ["N", 0.8333, 1.0, 0.2368], ["N", 0.6667, 0.1667, 0.2368], ["N", 0.8333, 0.5, 0.2368], ["N", 0.0, 0.8333, 0.2368], ["N", 1.0, 0.3333, 0.2368], ["H", 0.3333, 1.0, 0.2587], ["H", 0.1667, 0.1667, 0.2587], ["H", 0.3333, 0.5, 0.2587], ["H", 0.5, 0.8333, 0.2587], ["H", 0.6667, 0.6667, 0.2587], ["H", 0.6667, 0.1667, 0.2587], ["H", 0.8333, 0.5, 0.2587], ["H", 0.0, 0.8333, 0.2587], ["H", 1.0, 0.3333, 0.2587], ["O", 0.281, 0.4675, 0.7814], ["Ta", 0.0576, 0.6909, 0.9334], ["O", 0.3228, 0.4934, 0.9071], ["O", 0.7593, 0.332, 0.7112], ["Ta", 0.7144, 0.3613, 0.8023], ["Ta", 0.5705, 0.5109, 0.8612], ["O", 0.3028, 0.6346, 0.6413], ["O", 0.8858, 0.6691, 0.9607], ["Ta", 0.0276, 0.1732, 0.6632], ["O", 0.2581, 0.0843, 0.7626], ["O", 0.0653, 0.9277, 0.8044], ["O", 0.2755, 0.4753, 0.7029], ["Ta", 0.3161, 0.6336, 0.6807], ["O", 0.5441, 0.7801, 0.9156], ["Nd", 0.7969, 0.719, 0.8016], ["O", 0.6157, 0.0257, 0.8975], ["O", 0.378, 0.0621, 0.8821], ["Nd", 0.1196, 0.9411, 0.8698], ["Nd", 0.4851, 0.1989, 0.9251], ["O", 0.8816, 0.3691, 0.8179], ["O", 0.1528, 0.8441, 0.6415], ["O", 0.5011, 0.5306, 0.6425], ["O", 0.394, 0.4578, 0.8416], ["Nd", 0.6437, 0.9979, 0.6736], ["O", 0.532, 0.2906, 0.7866], ["O", 0.9367, 0.2012, 0.7002], ["Ta", 0.9927, 0.0611, 0.8192], ["O", 0.009, 0.8079, 0.9124], ["O", 0.7806, 0.8593, 0.6885], ["O", 0.0079, 0.5071, 0.9601], ["O", 0.9723, 0.991, 0.9606], ["Ta", 0.6539, 0.6862, 0.6619], ["O", 0.6904, 0.4993, 0.8337], ["Nd", 0.8383, 0.2875, 0.8643], ["O", 0.1243, 0.2835, 0.9607], ["O", 0.8231, 0.9546, 0.7978], ["Ta", 0.8345, 0.2405, 0.7304], ["O", 0.4209, 0.9823, 0.7738], ["O", 0.4811, 0.7478, 0.7756], ["O", 0.1892, 0.7051, 0.9037], ["Ta", 0.8557, 0.3564, 0.9349], ["O", 0.9608, 0.7386, 0.7029], ["Nd", 0.0776, 0.5178, 0.7884], ["O", 0.1146, 0.1331, 0.9064], ["Ta", 0.8687, 0.8235, 0.7191], ["O", 0.636, 0.3514, 0.6463], ["Ta", 0.4298, 0.6196, 0.8054], ["O", 0.5949, 0.7157, 0.8303], ["Nd", 0.4927, 0.1765, 0.7418], ["O", 0.1783, 0.8112, 0.9615], ["O", 0.093, 0.727, 0.8477], ["O", 0.2724, 0.6277, 0.8238], ["Ta", 0.6482, 0.9758, 0.9341], ["O", 0.8185, 0.1503, 0.957], ["O", 0.6898, 0.0516, 0.7313], ["Nd", 0.1983, 0.9167, 0.6837], ["O", 0.5092, 0.7314, 0.6885], ["O", 0.7294, 0.2421, 0.7697], ["Ta", 0.2318, 0.9327, 0.7865], ["O", 0.4082, 0.3409, 0.73], ["O", 0.0928, 0.4713, 0.8647], ["O", 0.3929, 0.8343, 0.8609], ["O", 0.3543, 0.1791, 0.9605], ["O", 0.5057, 0.3706, 0.8868], ["Nd", 0.334, 0.2869, 0.8023], ["Nd", 0.1809, 0.3209, 0.8744], ["O", 0.1412, 0.7492, 0.7748], ["O", 0.5268, 0.0078, 0.9579], ["O", 0.1794, 0.1507, 0.8419], ["O", 0.6258, 0.0119, 0.8349], ["O", 0.6069, 0.2286, 0.8392], ["O", 0.1567, 0.3207, 0.6415], ["O", 0.006, 0.0203, 0.6423], ["Nd", 0.4305, 0.3225, 0.6773], ["O", 0.9645, 0.2824, 0.9131], ["Nd", 0.6351, 0.987, 0.7837], ["O", 0.4936, 0.9905, 0.6437], ["Nd", 0.8437, 0.5094, 0.6725], ["O", 0.6318, 0.564, 0.6939], ["O", 0.0018, 0.9906, 0.7325], ["Nd", 0.4991, 0.577, 0.7381], ["O", 0.8501, 0.1513, 0.6447], ["O", 0.1679, 0.1694, 0.6876], ["O", 0.6616, 0.8437, 0.9623], ["O", 0.249, 0.7377, 0.6972], ["Nd", 0.1514, 0.2372, 0.7366], ["Nd", 0.6973, 0.8929, 0.8659], ["O", 0.9786, 0.4893, 0.643], ["O", 0.7065, 0.3317, 0.9608], ["Ta", 0.4699, 0.0343, 0.851], ["Ta", 0.0034, 0.1433, 0.9355], ["O", 0.5195, 0.5389, 0.9572], ["O", 0.0937, 0.19, 0.7896], ["O", 0.9388, 0.1555, 0.8475], ["O", 0.5358, 0.5409, 0.7876], ["O", 0.8216, 0.9858, 0.9156], ["O", 0.7986, 0.6746, 0.6426], ["O", 0.6711, 0.666, 0.8848], ["O", 0.32, 0.6435, 0.9616], ["O", 0.7155, 0.2791, 0.907], ["Ta", 0.4257, 0.6128, 0.9357], ["Ta", 0.2058, 0.6704, 0.863], ["O", 0.6527, 0.8335, 0.6397], ["O", 0.907, 0.8957, 0.8485], ["O", 0.0038, 0.3446, 0.7509], ["O", 0.3248, 0.9992, 0.8249], ["O", 0.9151, 0.5201, 0.9125], ["Nd", 0.7902, 0.7602, 0.9318], ["O", 0.4134, 0.1226, 0.6949], ["O", 0.7468, 0.7283, 0.7496], ["O", 0.8274, 0.5307, 0.7844]]}, "structure_after_r2scan": {"lattice_angstrom": [[9.567, 5.524, 0.0], [-9.567, 5.524, 0.0], [0.0, 0.0, 46.572]], "sites_fractional": [["Ga", 0.9978, 0.5013, 0.6049], ["Ga", 0.1659, 0.8357, 0.6044], ["Ga", 0.9965, 0.998, 0.6036], ["Ga", 0.1643, 0.337, 0.6016], ["Ga", 0.329, 0.6665, 0.6034], ["Ga", 0.3306, 0.1639, 0.5952], ["Ga", 0.4963, 0.5033, 0.6032], ["Ga", 0.6638, 0.8353, 0.6008], ["Ga", 0.5006, 0.9998, 0.6063], ["Ga", 0.6622, 0.3342, 0.6079], ["Ga", 0.8295, 0.6667, 0.6027], ["Ga", 0.8343, 0.1678, 0.6055], ["N", 0.164, 0.6685, 0.5897], ["N", 0.3362, 0.0001, 0.5887], ["N", 0.1636, 0.1666, 0.5888], ["N", 0.3314, 0.5009, 0.5888], ["N", 0.4954, 0.8329, 0.5891], ["N", 0.4977, 0.3357, 0.5901], ["N", 0.6634, 0.6664, 0.5885], ["N", 0.8329, 0.0021, 0.589], ["N", 0.6673, 0.1702, 0.5916], ["N", 0.8276, 0.4988, 0.5903], ["N", 0.9969, 0.8332, 0.5896], ["N", 0.9969, 0.3342, 0.5893], ["Ga", 0.1659, 0.6665, 0.5477], ["Ga", 0.3343, 0.9976, 0.5465], ["Ga", 0.1644, 0.1666, 0.5461], ["Ga", 0.3334, 0.5008, 0.5469], ["Ga", 0.4988, 0.8334, 0.5473], ["Ga", 0.5026, 0.3358, 0.5469], ["Ga", 0.6668, 0.6668, 0.5467], ["Ga", 0.8335, 0.0012, 0.5471], ["Ga", 0.6671, 0.1675, 0.5488], ["Ga", 0.8325, 0.4994, 0.5481], ["Ga", 0.9995, 0.833, 0.5474], ["Ga", 0.9983, 0.3334, 0.5474], ["N", 0.0, 0.5, 0.5329], ["N", 0.1667, 0.8333, 0.5329], ["N", 0.0, 0.0, 0.5329], ["N", 0.1667, 0.3333, 0.5329], ["N", 0.3333, 0.6667, 0.5329], ["N", 0.3333, 0.1667, 0.5329], ["N", 0.5, 0.5, 0.5329], ["N", 0.6667, 0.8333, 0.5329], ["N", 0.5, 0.0, 0.5329], ["N", 0.6667, 0.3333, 0.5329], ["N", 0.8333, 0.6667, 0.5329], ["N", 0.8333, 0.1667, 0.5329], ["Ga", 0.0, 0.5, 0.4909], ["Ga", 0.1667, 0.8333, 0.4909], ["Ga", 0.0, 0.0, 0.4909], ["Ga", 0.1667, 0.3333, 0.4909], ["Ga", 0.3333, 0.6667, 0.4909], ["Ga", 0.3333, 0.1667, 0.4909], ["Ga", 0.5, 0.5, 0.4909], ["Ga", 0.6667, 0.8333, 0.4909], ["Ga", 0.5, 0.0, 0.4909], ["Ga", 0.6667, 0.3333, 0.4909], ["Ga", 0.8333, 0.6667, 0.4909], ["Ga", 0.8333, 0.1667, 0.4909], ["N", 0.1667, 0.6667, 0.4772], ["N", 0.3333, 1.0, 0.4772], ["N", 0.1667, 0.1667, 0.4772], ["N", 0.3333, 0.5, 0.4772], ["N", 0.5, 0.8333, 0.4772], ["N", 0.5, 0.3333, 0.4772], ["N", 0.6667, 0.6667, 0.4772], ["N", 0.8333, 1.0, 0.4772], ["N", 0.6667, 0.1667, 0.4772], ["N", 0.8333, 0.5, 0.4772], ["N", 0.0, 0.8333, 0.4772], ["N", 1.0, 0.3333, 0.4772], ["Ga", 0.1667, 0.6667, 0.4352], ["Ga", 0.3333, 1.0, 0.4352], ["Ga", 0.1667, 0.1667, 0.4352], ["Ga", 0.3333, 0.5, 0.4352], ["Ga", 0.5, 0.8333, 0.4352], ["Ga", 0.5, 0.3333, 0.4352], ["Ga", 0.6667, 0.6667, 0.4352], ["Ga", 0.8333, 1.0, 0.4352], ["Ga", 0.6667, 0.1667, 0.4352], ["Ga", 0.8333, 0.5, 0.4352], ["Ga", 0.0, 0.8333, 0.4352], ["Ga", 1.0, 0.3333, 0.4352], ["N", 0.0, 0.5, 0.4214], ["N", 0.1667, 0.8333, 0.4214], ["N", 0.0, 0.0, 0.4214], ["N", 0.1667, 0.3333, 0.4214], ["N", 0.3333, 0.6667, 0.4214], ["N", 0.3333, 0.1667, 0.4214], ["N", 0.5, 0.5, 0.4214], ["N", 0.6667, 0.8333, 0.4214], ["N", 0.5, 0.0, 0.4214], ["N", 0.6667, 0.3333, 0.4214], ["N", 0.8333, 0.6667, 0.4214], ["N", 0.8333, 0.1667, 0.4214], ["Ga", 0.0, 0.5, 0.3794], ["Ga", 0.1667, 0.8333, 0.3794], ["Ga", 0.0, 0.0, 0.3794], ["Ga", 0.1667, 0.3333, 0.3794], ["Ga", 0.3333, 0.6667, 0.3794], ["Ga", 0.3333, 0.1667, 0.3794], ["Ga", 0.5, 0.5, 0.3794], ["Ga", 0.6667, 0.8333, 0.3794], ["Ga", 0.5, 0.0, 0.3794], ["Ga", 0.6667, 0.3333, 0.3794], ["Ga", 0.8333, 0.6667, 0.3794], ["Ga", 0.8333, 0.1667, 0.3794], ["N", 0.1667, 0.6667, 0.3656], ["N", 0.3333, 1.0, 0.3656], ["N", 0.1667, 0.1667, 0.3656], ["N", 0.3333, 0.5, 0.3656], ["N", 0.5, 0.8333, 0.3656], ["N", 0.5, 0.3333, 0.3656], ["N", 0.6667, 0.6667, 0.3656], ["N", 0.8333, 1.0, 0.3656], ["N", 0.6667, 0.1667, 0.3656], ["N", 0.8333, 0.5, 0.3656], ["N", 0.0, 0.8333, 0.3656], ["N", 1.0, 0.3333, 0.3656], ["H", 0.3333, 1.0, 0.3437], ["H", 0.1667, 0.1667, 0.3437], ["H", 0.3333, 0.5, 0.3437], ["H", 0.5, 0.8333, 0.3437], ["H", 0.6667, 0.6667, 0.3437], ["H", 0.6667, 0.1667, 0.3437], ["H", 0.8333, 0.5, 0.3437], ["H", 0.0, 0.8333, 0.3437], ["H", 1.0, 0.3333, 0.3437], ["Ga", 0.0037, 0.5032, 0.0012], ["Ga", 0.1705, 0.8354, 0.9993], ["Ga", 0.0021, 0.0013, 0.9997], ["Ga", 0.1663, 0.3303, 0.9997], ["Ga", 0.3316, 0.6668, 1.0], ["Ga", 0.3369, 0.1705, 0.9976], ["Ga", 0.5041, 0.508, 0.9962], ["Ga", 0.6706, 0.8427, 0.9997], ["Ga", 0.5028, 0.0036, 0.9968], ["Ga", 0.6704, 0.3365, 0.9996], ["Ga", 0.842, 0.6675, 0.9988], ["Ga", 0.8334, 0.166, 0.0], ["N", 0.1691, 0.6686, 0.0143], ["N", 0.338, 0.0025, 0.0121], ["N", 0.1696, 0.1662, 0.0135], ["N", 0.3355, 0.5, 0.0121], ["N", 0.4996, 0.8357, 0.0124], ["N", 0.5051, 0.3425, 0.0118], ["N", 0.6723, 0.6722, 0.011], ["N", 0.8373, 0.004, 0.0144], ["N", 0.6667, 0.1668, 0.0131], ["N", 0.8361, 0.5016, 0.0142], ["N", 0.0041, 0.836, 0.0133], ["N", 0.0006, 0.3337, 0.0135], ["Ga", 0.1671, 0.6673, 0.0559], ["Ga", 0.3345, 0.0007, 0.0546], ["Ga", 0.1672, 0.1662, 0.0553], ["Ga", 0.3341, 0.4997, 0.0549], ["Ga", 0.4998, 0.8345, 0.055], ["Ga", 0.5006, 0.3351, 0.0545], ["Ga", 0.6674, 0.6671, 0.0545], ["Ga", 0.8342, 0.0008, 0.0559], ["Ga", 0.6662, 0.1662, 0.0552], ["Ga", 0.8334, 0.5003, 0.0558], ["Ga", 0.0007, 0.8339, 0.0553], ["Ga", 0.9999, 0.3331, 0.0556], ["N", 0.0, 0.5, 0.0695], ["N", 0.1667, 0.8333, 0.0695], ["N", 0.0, 0.0, 0.0695], ["N", 0.1667, 0.3333, 0.0695], ["N", 0.3333, 0.6667, 0.0695], ["N", 0.3333, 0.1667, 0.0695], ["N", 0.5, 0.5, 0.0695], ["N", 0.6667, 0.8333, 0.0695], ["N", 0.5, 0.0, 0.0695], ["N", 0.6667, 0.3333, 0.0695], ["N", 0.8333, 0.6667, 0.0695], ["N", 0.8333, 0.1667, 0.0695], ["Ga", 0.0, 0.5, 0.1115], ["Ga", 0.1667, 0.8333, 0.1115], ["Ga", 0.0, 0.0, 0.1115], ["Ga", 0.1667, 0.3333, 0.1115], ["Ga", 0.3333, 0.6667, 0.1115], ["Ga", 0.3333, 0.1667, 0.1115], ["Ga", 0.5, 0.5, 0.1115], ["Ga", 0.6667, 0.8333, 0.1115], ["Ga", 0.5, 0.0, 0.1115], ["Ga", 0.6667, 0.3333, 0.1115], ["Ga", 0.8333, 0.6667, 0.1115], ["Ga", 0.8333, 0.1667, 0.1115], ["N", 0.1667, 0.6667, 0.1253], ["N", 0.3333, 1.0, 0.1253], ["N", 0.1667, 0.1667, 0.1253], ["N", 0.3333, 0.5, 0.1253], ["N", 0.5, 0.8333, 0.1253], ["N", 0.5, 0.3333, 0.1253], ["N", 0.6667, 0.6667, 0.1253], ["N", 0.8333, 1.0, 0.1253], ["N", 0.6667, 0.1667, 0.1253], ["N", 0.8333, 0.5, 0.1253], ["N", 0.0, 0.8333, 0.1253], ["N", 1.0, 0.3333, 0.1253], ["Ga", 0.1667, 0.6667, 0.1673], ["Ga", 0.3333, 1.0, 0.1673], ["Ga", 0.1667, 0.1667, 0.1673], ["Ga", 0.3333, 0.5, 0.1673], ["Ga", 0.5, 0.8333, 0.1673], ["Ga", 0.5, 0.3333, 0.1673], ["Ga", 0.6667, 0.6667, 0.1673], ["Ga", 0.8333, 1.0, 0.1673], ["Ga", 0.6667, 0.1667, 0.1673], ["Ga", 0.8333, 0.5, 0.1673], ["Ga", 0.0, 0.8333, 0.1673], ["Ga", 1.0, 0.3333, 0.1673], ["N", 0.0, 0.5, 0.181], ["N", 0.1667, 0.8333, 0.181], ["N", 0.0, 0.0, 0.181], ["N", 0.1667, 0.3333, 0.181], ["N", 0.3333, 0.6667, 0.181], ["N", 0.3333, 0.1667, 0.181], ["N", 0.5, 0.5, 0.181], ["N", 0.6667, 0.8333, 0.181], ["N", 0.5, 0.0, 0.181], ["N", 0.6667, 0.3333, 0.181], ["N", 0.8333, 0.6667, 0.181], ["N", 0.8333, 0.1667, 0.181], ["Ga", 0.0, 0.5, 0.2231], ["Ga", 0.1667, 0.8333, 0.2231], ["Ga", 0.0, 0.0, 0.2231], ["Ga", 0.1667, 0.3333, 0.2231], ["Ga", 0.3333, 0.6667, 0.2231], ["Ga", 0.3333, 0.1667, 0.2231], ["Ga", 0.5, 0.5, 0.2231], ["Ga", 0.6667, 0.8333, 0.2231], ["Ga", 0.5, 0.0, 0.2231], ["Ga", 0.6667, 0.3333, 0.2231], ["Ga", 0.8333, 0.6667, 0.2231], ["Ga", 0.8333, 0.1667, 0.2231], ["N", 0.1667, 0.6667, 0.2368], ["N", 0.3333, 1.0, 0.2368], ["N", 0.1667, 0.1667, 0.2368], ["N", 0.3333, 0.5, 0.2368], ["N", 0.5, 0.8333, 0.2368], ["N", 0.5, 0.3333, 0.2368], ["N", 0.6667, 0.6667, 0.2368], ["N", 0.8333, 1.0, 0.2368], ["N", 0.6667, 0.1667, 0.2368], ["N", 0.8333, 0.5, 0.2368], ["N", 0.0, 0.8333, 0.2368], ["N", 1.0, 0.3333, 0.2368], ["H", 0.3333, 1.0, 0.2587], ["H", 0.1667, 0.1667, 0.2587], ["H", 0.3333, 0.5, 0.2587], ["H", 0.5, 0.8333, 0.2587], ["H", 0.6667, 0.6667, 0.2587], ["H", 0.6667, 0.1667, 0.2587], ["H", 0.8333, 0.5, 0.2587], ["H", 0.0, 0.8333, 0.2587], ["H", 1.0, 0.3333, 0.2587], ["O", 0.2893, 0.4551, 0.7823], ["Ta", 0.037, 0.6813, 0.9334], ["O", 0.3218, 0.5355, 0.8979], ["O", 0.7697, 0.3367, 0.7119], ["Ta", 0.7181, 0.3532, 0.8122], ["Ta", 0.5723, 0.5165, 0.8623], ["O", 0.3142, 0.6387, 0.6424], ["O", 0.8695, 0.6671, 0.9592], ["Ta", 0.038, 0.1803, 0.6642], ["O", 0.28, 0.0757, 0.7687], ["O", 0.0702, 0.9051, 0.804], ["O", 0.2954, 0.4758, 0.7052], ["Ta", 0.3273, 0.63, 0.6818], ["O", 0.5425, 0.804, 0.9173], ["Nd", 0.8002, 0.7004, 0.8021], ["O", 0.6337, 0.0145, 0.8849], ["O", 0.3853, 0.0481, 0.8848], ["Nd", 0.1363, 0.9128, 0.8661], ["Nd", 0.4842, 0.2123, 0.923], ["O", 0.8776, 0.334, 0.8204], ["O", 0.1804, 0.8803, 0.6415], ["O", 0.5027, 0.5236, 0.6438], ["O", 0.3971, 0.4383, 0.8396], ["Nd", 0.6638, 0.9934, 0.6745], ["O", 0.5451, 0.2658, 0.7933], ["O", 0.9584, 0.2048, 0.7012], ["Ta", 0.0066, 0.0402, 0.8177], ["O", 0.0012, 0.7989, 0.9097], ["O", 0.7886, 0.8467, 0.69], ["O", 0.9999, 0.5044, 0.9612], ["O", 0.9778, 0.9979, 0.96], ["Ta", 0.6562, 0.6783, 0.6633], ["O", 0.697, 0.4829, 0.8398], ["Nd", 0.8532, 0.2585, 0.8683], ["O", 0.1392, 0.2968, 0.9608], ["O", 0.8207, 0.932, 0.8012], ["Ta", 0.8376, 0.2429, 0.7331], ["O", 0.4308, 0.9606, 0.7722], ["O", 0.5054, 0.7332, 0.7761], ["O", 0.1676, 0.6711, 0.9074], ["Ta", 0.853, 0.3512, 0.9376], ["O", 0.9705, 0.7281, 0.7016], ["Nd", 0.079, 0.4989, 0.7945], ["O", 0.1329, 0.1463, 0.9081], ["Ta", 0.8876, 0.8186, 0.7193], ["O", 0.637, 0.3485, 0.6468], ["Ta", 0.4343, 0.6019, 0.806], ["O", 0.6025, 0.6799, 0.8332], ["Nd", 0.4982, 0.166, 0.7457], ["O", 0.1604, 0.8055, 0.9604], ["O", 0.1037, 0.6944, 0.8515], ["O", 0.29, 0.6159, 0.8259], ["Ta", 0.6606, 0.0018, 0.9306], ["O", 0.8311, 0.1643, 0.9589], ["O", 0.7037, 0.0489, 0.7276], ["Nd", 0.2128, 0.9104, 0.6862], ["O", 0.5204, 0.7317, 0.689], ["O", 0.7348, 0.2224, 0.7683], ["Ta", 0.2538, 0.9146, 0.7904], ["O", 0.4123, 0.3303, 0.7346], ["O", 0.095, 0.4354, 0.8616], ["O", 0.388, 0.8067, 0.867], ["O", 0.3561, 0.1812, 0.9596], ["O", 0.4775, 0.3754, 0.889], ["Nd", 0.3407, 0.2749, 0.7997], ["Nd", 0.2045, 0.3091, 0.8726], ["O", 0.1575, 0.7273, 0.7803], ["O", 0.5325, 0.0165, 0.9557], ["O", 0.1901, 0.1346, 0.8402], ["O", 0.5972, 0.9588, 0.8289], ["O", 0.6299, 0.2088, 0.8464], ["O", 0.1554, 0.3298, 0.6414], ["O", 0.007, 0.0243, 0.643], ["Nd", 0.4394, 0.3155, 0.6817], ["O", 0.9774, 0.2932, 0.9147], ["Nd", 0.6452, 0.9748, 0.7809], ["O", 0.5127, 0.9934, 0.6448], ["Nd", 0.8375, 0.5004, 0.6734], ["O", 0.6343, 0.5528, 0.6953], ["O", 0.0322, 0.9892, 0.7286], ["Nd", 0.5169, 0.569, 0.7401], ["O", 0.8544, 0.1537, 0.6455], ["O", 0.1921, 0.1868, 0.6858], ["O", 0.683, 0.8799, 0.9607], ["O", 0.2629, 0.7367, 0.6979], ["Nd", 0.1543, 0.2425, 0.7349], ["Nd", 0.7249, 0.8887, 0.8595], ["O", 0.983, 0.5001, 0.6433], ["O", 0.6986, 0.3375, 0.9604], ["Ta", 0.4919, 0.0071, 0.8571], ["Ta", 0.0179, 0.1569, 0.9356], ["O", 0.5136, 0.5562, 0.954], ["O", 0.0951, 0.169, 0.7876], ["O", 0.9398, 0.1238, 0.8481], ["O", 0.5467, 0.5207, 0.7879], ["O", 0.8324, 0.0065, 0.914], ["O", 0.7994, 0.6654, 0.6434], ["O", 0.6668, 0.6689, 0.8876], ["O", 0.3171, 0.6496, 0.9599], ["O", 0.7021, 0.2142, 0.9137], ["Ta", 0.4176, 0.6259, 0.9318], ["Ta", 0.2137, 0.6357, 0.8689], ["O", 0.6633, 0.8279, 0.6404], ["O", 0.9206, 0.8697, 0.8477], ["O", 0.0146, 0.3467, 0.7523], ["O", 0.3334, 0.9672, 0.8284], ["O", 0.8859, 0.4958, 0.9125], ["Nd", 0.7946, 0.7832, 0.9312], ["O", 0.4168, 0.1136, 0.699], ["O", 0.769, 0.7239, 0.7507], ["O", 0.8405, 0.5155, 0.7915]]}, "definitions": "The barrier for holes is the channel's valence edge less the insulator's, and that for electrons is the insulator's conduction edge less the channel's. By our own rule, the glass's valence edge passes over one filled level for every 20 anions, which in oxides usually puts it 0.2 to 0.7 eV under the highest, and with nitrogen can put it further. Its conduction edge passes over up to as many empty levels that are spread over fewer than ten atoms.", "run_times": ["r²SCAN and HSE06 on the channel's crystal in our DFT code (4 atoms): 11 s on 16 vCPUs (Intel Xeon).", "melt, quench and vibrations of the glass with PET-MAD, 6 runs (96 atoms): 1,132 to 1,671 s each on 4 vCPUs (AMD EPYC, Intel Xeon).", "r²SCAN relaxation of the glass in our DFT code, 6 runs (96 atoms): 250 to 911 s each on 16 vCPUs (AMD EPYC, Intel Xeon).", "levels of the glass in our DFT code, once with HSE06 and twice with dielectric-dependent PBE0, 6 runs (96 atoms): 304 to 389 s each on 16 vCPUs (Intel Xeon).", "melt and quench of the insulator on the channel with PET-MAD, 10 runs (279 atoms): 977 to 1,792 s each on 16 vCPUs (AMD EPYC).", "r²SCAN relaxation of the stack in our DFT code, 10 runs (369 atoms): 523 to 951 s each on 16 vCPUs (AMD EPYC, Intel Xeon)."]}